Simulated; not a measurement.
{"material": "amorphous Al₄₉Si₃₂P₁₉ oxide", "nominal_atomic_percent": {"Al": 17.19, "O": 64.91, "P": 6.67, "Si": 11.23}, "how_its_cells_were_made": "The learned potential PET-MAD-S 1.6 cooled 6 melts of about 101 atoms (starting temperature 3800 to 4300 K) at 84 to 95 K/ps, with its pressure corrected to DFT's, to 45% of their starting temperature, and then to 300 K in a few ps. VASP, in r²SCAN+rVV10 without spin, then relaxed each glass's atoms and volume at 0 K. Springs kept the hot anions from pairing. So fast a quench leaves more disorder than a real glass has, and the composition may really crystallise or unmix.", "cell": "Number 1 of 6. One cell's values scatter about the glass's.", "atoms_in_the_cell": {"Al": 17, "O": 65, "P": 7, "Si": 11}, "structure": {"method": "A learned potential's quench, last relaxed in r²SCAN+rVV10 by our DFT code.", "cubic_cell_side_angstrom": 11.088, "positions_angstrom": {"Al": [[3.31, 0.62, 8.46], [7.81, 4.77, 0.59], [7.84, 7.18, 1.98], [7.92, 2.57, 2.89], [3.2, 10.38, 1.78], [10.38, 7.45, 7.46], [7.25, 9.09, 6.7], [0.84, 3.95, 0.3], [2.63, 10.01, 4.98], [7.35, 1.92, 10.9], [5.37, 3.51, 3.82], [1.89, 7.9, 2.85], [1.32, 3.73, 6.58], [9.3, 9.77, 8.37], [4.66, 8.1, 6.82], [9.14, 6.46, 4.76], [6.06, 6.87, 4.41]], "O": [[4.01, 0.85, 2.09], [3.77, 9.21, 5.93], [6.68, 5.82, 1.38], [11.05, 8.91, 8.15], [9.3, 8.15, 1.74], [9.94, 0.65, 5.16], [4.31, 9.46, 0.84], [4.32, 6.26, 0.49], [5.69, 1.57, 0.31], [0.28, 4.54, 1.84], [3.48, 1.71, 7.11], [0.57, 4.95, 5.62], [1.81, 7.04, 4.36], [8.69, 0.91, 0.07], [10.24, 10.45, 1.44], [9.07, 5.53, 1.57], [9.22, 3.98, 8.2], [0.11, 0.47, 10.31], [4.77, 4.41, 2.48], [2.98, 0.65, 4.87], [6.07, 2.06, 2.74], [9.4, 9.69, 10.09], [9.38, 9.76, 3.67], [1.04, 9.87, 5.78], [0.33, 8.74, 2.84], [10.46, 11.07, 7.56], [10.27, 5.83, 3.6], [1.07, 2.25, 0.6], [10.6, 4.28, 10.25], [8.29, 5.26, 10.09], [8.67, 1.8, 7.07], [6.26, 10.84, 1.84], [7.58, 10.46, 8.09], [2.08, 10.54, 8.12], [7.19, 3.44, 4.29], [10.45, 7.24, 5.67], [2.07, 7.24, 1.25], [2.73, 9.47, 3.23], [2.5, 1.3, 9.91], [7.78, 10.35, 5.38], [7.73, 3.13, 1.09], [9.46, 3.49, 3.03], [1.29, 6.96, 7.11], [4.99, 6.96, 3.05], [5.81, 8.87, 7.96], [7.3, 2.54, 9.32], [6.84, 3.64, 6.98], [1.86, 10.96, 0.82], [4.71, 2.44, 5.02], [10.14, 6.22, 8.68], [8.27, 0.89, 3.41], [0.22, 2.38, 6.84], [2.47, 6.8, 9.6], [6.19, 7.92, 5.78], [7.76, 6.99, 3.76], [8.76, 8.37, 7.33], [5.77, 5.2, 5.03], [8.36, 5.38, 5.83], [4.95, 0.14, 8.76], [2.26, 4.79, 0.05], [6.75, 8.37, 1.42], [2.11, 4.63, 7.89], [3.88, 6.67, 7.39], [6.46, 9.88, 10.42], [2.37, 3.04, 5.35]], "P": [[10.07, 4.79, 2.53], [9.6, 4.97, 9.33], [8.77, 11.0, 4.44], [5.46, 1.07, 1.73], [3.38, 1.93, 5.59], [1.45, 0.98, 10.95], [10.12, 9.24, 2.36]], "Si": [[2.5, 6.19, 8.07], [7.1, 4.44, 5.61], [5.9, 9.53, 0.81], [10.15, 1.33, 6.66], [0.89, 6.49, 5.53], [5.06, 5.87, 1.86], [0.8, 10.06, 7.35], [7.94, 2.96, 7.94], [2.73, 6.32, 0.08], [6.13, 10.19, 8.88], [9.82, 10.91, 10.99]]}}, "density": {"method": "The volume that VASP's r²SCAN+rVV10 gave after the learned potential's quench.", "known_error": "It was 4% from the measured density (root mean square) in 45 oxide glasses and dense films.", "g_per_cm3": 2.47}, "thermal_conductivity": {"method": "Calculated by the harmonic theory of Allen and Feldman, in r²SCAN+rVV10 without spin, by our plane-wave PAW DFT code. That relaxed the cell's atoms again at its volume, to 0.003 eV/Å, and found its force constants by perturbation theory, at 500 eV and Γ. They were interpolated to 4×4×4 wavevectors, with the long-ranged forces of the Born charges. A mode's diffusivity sums its couplings to the others by the heat flux, and we gave that sum's delta function a Gaussian's standard deviation of 1.5 meV, which is four spacings of the lower half of the modes. The modes have Bose–Einstein statistics, and the structure is frozen at every temperature. Anharmonicity, the long free paths of sound waves, any electrons' heat and a film's interfaces are left out.", "known_error": "It usually reads low, and it failed its check on films. For about 55 bulk oxide glasses at room temperature, it gave a median 0.8 of the measured value, and 0.65 to 1.1 for eight in ten. About a quarter of those were measured as diffusivities, which we multiplied by our own heat capacities. For 19 oxide and nitride films the median was 0.8 too, but that range was 0.5 to 1.6, and it predicted the changes between one laboratory's films no better than assuming none. In–Zn and In–Ga–Zn oxides read 0.45 to 0.75, and no oxide of Hf or Zr could be checked. Other temperatures are nearly unchecked, and the cold values can be much lower still, as Si₃N₄'s was at 100 K.", "at_300_k_w_per_m_k": 0.905, "along_x_y_and_z_at_300_k_w_per_m_k": [0.869, 0.872, 0.974], "by_temperature_w_per_m_k": {"100 K": 0.449, "150 K": 0.625, "200 K": 0.749, "250 K": 0.839, "300 K": 0.905, "400 K": 0.995, "500 K": 1.05, "600 K": 1.09}}, "dielectric_response": {"method": "Perturbation theory in r²SCAN+rVV10 by our DFT code, on a shifted 2×2×2 mesh, with the ions' part from the harmonic modes at Γ. One soft mode can dominate that part in a cell.", "known_error": "These weren't themselves checked against measurements. In 356 oxide cells both constants were a median 2% above those of a method in VASP, whose static constant erred by about 25% against measured oxides. That one was 1.6 to 1.8 times too high for five of nine films with much La or Zr, and only 0.4 to 0.6 of the four highest measured constants, those of Nb₂O₅, SrTa₂O₆, LaLuO₃ and a bismuth borate.", "electronic_dielectric_constant": 2.3, "static_dielectric_constant": 4.82, "mean_born_charges_e": {"Al": 2.76, "O": -1.63, "P": 3.54, "Si": 3.13}}, "run_times": ["r²SCAN+rVV10 relaxation, perturbation theory with a field and Allen–Feldman sums in our DFT code (100 atoms): 368 s on 16 vCPUs (AMD EPYC)."]}